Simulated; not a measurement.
{"material": "amorphous Ge₂₃Sb₂₀S₃₈Te₁₉", "nominal_atomic_percent": {"Ge": 23.0, "S": 38.0, "Sb": 20.0, "Te": 19.0}, "how_its_cells_were_made": "A learned potential (a NEP) cooled 6 melts of about 100 atoms (starting temperature 1200 K) at 0.7 K/ps, under 0.3 GPa, and another, PET-MAD, annealed them. VASP, in r²SCAN+rVV10 without spin, then relaxed each glass's atoms and volume at 0 K. The melts were cooled under a load, which was chosen to bring six trial glasses near their measured densities. So fast a quench leaves more disorder than a real glass has, and the composition may really crystallise or unmix.", "cells": 6, "density": {"method": "The volume that VASP's r²SCAN+rVV10 gave after the learned potential's quench.", "known_error": "It was about 4% under the measured density in 32 chalcogenide glasses and films.", "g_per_cm3": 4.42}, "thermal_conductivity": {"method": "Calculated by the harmonic theory of Allen and Feldman, in r²SCAN+rVV10 without spin, by our plane-wave PAW DFT code. That relaxed each cell's atoms again at its volume, to 0.003 eV/Å, and found its force constants by perturbation theory, at 300 eV and Γ. They were interpolated to 4×4×4 wavevectors, with the long-ranged forces of the Born charges. A mode's diffusivity sums its couplings to the others by the heat flux, and we gave that sum's delta function a Gaussian's standard deviation of 0.43 to 0.45 meV, which is four spacings of the lower half of the modes. The modes have Bose–Einstein statistics, and the structure is frozen at every temperature. Anharmonicity, the long free paths of sound waves, any electrons' heat and a film's interfaces are left out.", "known_error": "It usually reads low, and it failed its check on changes. For about 35 chalcogenide glasses and films at room temperature, it gave a median of about 0.75 of the measured value, and 0.6 to 1.15 for eight in ten. Most bulk selenides read about 0.7, as did Ge₂Sb₂Te₅, the best-measured film, while one laboratory's films and two Te-rich glasses mostly read high. It followed the changes among bulk Ge–Ga–Se glasses, but among like tellurides it did worse than assuming none. Other temperatures are unchecked, and many such glasses soften or crystallise below 600 K.", "numerical_tests": "In tests on about ten chalcogenide cells, another k-point moved the value at 300 K by up to 4%, and the recommended 500 eV by about 1% at most. Leaving out the Born charges' forces lowered it by 2 to 6%. VASP's force constants, with our own sum, gave 7% more in one cell. Twice the atoms moved GeSe₂'s by −1 ± 3%.", "at_300_k_w_per_m_k": 0.164, "its_standard_error_over_the_cells": 0.003, "by_cell_at_300_k_w_per_m_k": {"1": 0.164, "2": 0.163, "3": 0.177, "4": 0.157, "5": 0.157, "6": 0.166}, "thermal_diffusivity_at_300_k_mm2_per_s": 0.123, "by_temperature_w_per_m_k": {"100 K": 0.144, "150 K": 0.155, "200 K": 0.16, "250 K": 0.162, "300 K": 0.164, "400 K": 0.165, "500 K": 0.166, "600 K": 0.167}}, "minimum_thermal_conductivity": {"method": "Cahill and Pohl's formula, for comparison, with the speeds of sound from Voigt's averages of VASP's r²SCAN+rVV10 elastic constants. For those a learned potential proposed how the ions follow a strain.", "known_error": "It reads high. For about 35 chalcogenides, the value at 300 K was a median 1.3 times the measured one, and 1.1 to 2.1 for eight in ten. Such cells' Young's moduli average about 14% under the measured ones, so the speeds are probably a little low.", "longitudinal_and_transverse_speeds_km_per_s": [2.52, 1.41], "at_300_k_w_per_m_k": 0.31, "at_high_temperature_w_per_m_k": 0.31}, "thermodynamics": {"method": "Our harmonic sums over the same r²SCAN+rVV10 modes of our DFT code, at constant volume.", "known_error": "They weren't checked against measurements. They leave out anharmonicity, expansion, the glass transition and the configurational entropy.", "heat_capacity_j_per_g_k": {"100 K": 0.212, "150 K": 0.256, "200 K": 0.279, "250 K": 0.293, "300 K": 0.301, "400 K": 0.309, "500 K": 0.314, "600 K": 0.316}, "vibrational_entropy_at_300_k_j_per_k_and_mole_of_atoms": 39.1, "zero_point_energy_mev_per_atom": 30.0}, "vibrations": {"method": "Our sums over the same harmonic r²SCAN+rVV10 modes and Allen–Feldman diffusivities of our DFT code, with the cells pooled. A participation ratio is 1 where all atoms share a mode's energy equally.", "known_error": "They weren't checked against measurements. In four cells of various glasses, VASP's wavenumbers agreed within about 5 cm⁻¹ (root mean square). So small a cell describes the lowest band poorly, and overstates a localised mode's participation ratio.", "columns": ["per cent of the modes", "their mean diffusivity in mm²/s", "per cent of the conductivity at 300 K", "their mean participation ratio at Γ", "per cent of the infrared intensity at Γ, by the Born charges of every cell"], "by_wavenumber_per_cm": {"0 to 50": [14.0, 0.329, 39.9, 0.36, 2.4], "50 to 100": [23.7, 0.169, 34.5, 0.39, 8.5], "100 to 150": [19.2, 0.092, 14.9, 0.31, 12.8], "150 to 200": [12.7, 0.045, 4.7, 0.18, 9.6], "200 to 250": [6.2, 0.025, 1.2, 0.07, 10.4], "250 to 300": [7.3, 0.037, 2.0, 0.08, 19.8], "300 to 350": [8.2, 0.029, 1.7, 0.07, 17.8], "350 to 400": [7.1, 0.019, 0.9, 0.07, 16.3], "400 to 450": [1.5, 0.007, 0.1, 0.04, 2.5]}}, "dielectric_response": {"method": "Perturbation theory in r²SCAN+rVV10 by our DFT code, on one shifted k-point, with the ions' part from the harmonic modes at Γ. One soft mode can dominate that part in a cell, so these are medians over every cell.", "known_error": "These weren't checked against measurements, and defect levels in a quenched cell's gap can inflate them. In 99 chalcogenide cells the electronic constant was a median 6% above that of a method in VASP, and the static one 9%. In every cell, the program warned that the k-points may be too few for this response.", "electronic_dielectric_constant": 10.9, "static_dielectric_constant": 23.4, "mean_born_charges_e": {"Ge": 2.38, "S": -2.1, "Sb": 2.75, "Te": -1.57}}, "run_times": ["r²SCAN+rVV10 relaxation, perturbation theory with a field and Allen–Feldman sums in our DFT code, 6 runs (100 atoms): 780 to 923 s each on 16 vCPUs (AMD EPYC)."]}